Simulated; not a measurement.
{"formula": "Ni3Pt12Zn", "space_group": "P4/mmm", "property": "Bader charges", "method": {"name": "r²SCAN, with Bader's analysis of the density", "program": "our DFT code", "known_error": "In our tests on over 100 crystals, our DFT code's and VASP's mean charges of an element differed by 0.01 e in the median, and by about 0.3 e at most, in perchlorates, where our DFT code's match a calculation with all the electrons."}, "notes": ["Sites are numbered by element in the order of the structure's list, and are given only where an element's atoms differ by 0.05 e or more.", "A Bader charge is not an oxidation state: in a salt it's usually smaller, and in an alloy it also counts how the atoms share the space.", "Our own script averages the atoms' charges, and gives any maximum of the density on a bond between two like atoms of a non-metal or metalloid to those atoms.", "Electrons between the atoms, as in an electride, count as an atom's unless the density has a maximum there.", "The values leave out spin–orbit coupling.", "The remaining notes are on the crystal's structure and ground state.", "r²SCAN can give a metal moments that are too large, or that the real one lacks, and can choose the wrong order."], "structure": {"cell": {"a": 3.862, "c": 15.448}, "sites": [["Ni", "1a", 0, 0, 0], ["Ni", "2g", 0, 0, 0.248], ["Pt", "1c", 0.5, 0.5, 0], ["Pt", "1d", 0.5, 0.5, 0.5], ["Pt", "2h", 0.5, 0.5, 0.2486], ["Pt", "4i", 0, 0.5, 0.1242], ["Pt", "4i", 0, 0.5, 0.3726], ["Zn", "1b", 0, 0, 0.5]], "relaxed_in": "r²SCAN", "starting_structure": "a calculated one from the Alexandria database"}, "values": {"mean_charges_e": {"Ni": 0.55, "Pt": -0.21, "Zn": 0.81}, "charges_of_unlike_sites_e": {"Pt1": -0.18, "Pt2": -0.28, "Pt3": -0.18, "Pt4": -0.19, "Pt5": -0.23}, "mean_basin_volumes_Å3": {"Ni": 9.9, "Pt": 15.9, "Zn": 9.6}}, "ground_state": {"method": "r²SCAN", "program": "our DFT code", "energy_above_hull_meV_per_atom": 15, "magnetic_order": "antiferromagnetic"}, "run_times": {"this_property": ["Our DFT code, r²SCAN single point with Bader charges (32 atoms, 576 k-points, spin-polarised): 2.6 min on 16 vCPUs (Intel Xeon)."]}}